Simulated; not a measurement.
{"formula": "C13H13FN2O3", "space_group": "P-1", "property": "refractive index and optical absorption", "method": {"name": "r²SCAN+rVV10 by independent particles, moved to HSE06's gap, without excitons, local fields, phonons or spin–orbit coupling", "program": "dft", "known_error": "In our tests on three crystals of molecules or rare-gas atoms the refractive index was 6 to 9% too high, partly because their relaxed cells are denser than the measured ones."}, "notes": ["Local fields, which are strong in a molecule or a molecular ion, would lower the index most along its bonds, and can halve the birefringence, though they hardly changed a carbonate's.", "The onsets rest on HSE06's gap, which is too narrow in such crystals, and leave out excitons, which lower a real edge and so take back much of that error, or reverse it. In our two tests, that gap lay 0.3 and 0.4 eV above the measured edge of absorption.", "Coordinates of k are in the reciprocal axes of the conventional cell.", "The remaining notes are on the crystal's structure and ground state.", "In a crystal of molecules, the gap in r²SCAN+rVV10 was typically 35 to 45% narrower than by G₀W₀ in our tests."], "values": {"refractive_index_at_long_wavelengths": 1.77, "electronic_permittivity": 3.2, "refractive_index_at_589_nm": 1.86, "refractive_index_at_589_nm_by_polarisation": {"at 22° from a": 1.51, "at 52° from b": 1.81, "at 44° from b": 2.27}, "birefringence_at_long_wavelengths": 0.579, "birefringence_at_589_nm": 0.754, "abbe_number": 9.3, "onset_of_direct_absorption_at_1_per_μm_eV": 3.34, "onset_above_band_gap_eV": 0.06, "onset_of_direct_absorption_at_10_per_μm_eV": 3.34, "direct_absorption_at_589_nm_per_μm": 0, "efficiency_of_an_ideal_solar_cell_0.5_μm_thick_by_direct_absorption_percent": 2.0}, "structure": {"cell": {"a": 6.808, "b": 7.765, "c": 12.477, "alpha": 82.39, "beta": 79.94, "gamma": 69.16}, "sites": [["C", "2i", 0.0357, 0.3309, 0.2786], ["C", "2i", 0.0782, 0.4445, 0.1901], ["C", "2i", 0.1206, 0.8494, 0.3722], ["C", "2i", 0.1103, 0.1377, 0.2807], ["C", "2i", 0.2031, 0.3609, 0.0972], ["C", "2i", 0.2336, 0.0579, 0.1868], ["C", "2i", 0.2164, 0.6413, 0.9843], ["C", "2i", 0.2246, 0.917, 0.8721], ["C", "2i", 0.2774, 0.1693, 0.0963], ["C", "2i", 0.2852, 0.7233, 0.8862], ["C", "2i", 0.4129, 0.6133, 0.7966], ["C", "2i", 0.4085, 0.2418, 0.4788], ["C", "2i", 0.4309, 0.384, 0.3878], ["H", "2i", 0.0703, 0.7999, 0.4542], ["H", "2i", 0.0103, 0.5931, 0.1943], ["H", "2i", 0.0434, 0.8145, 0.3125], ["H", "2i", 0.1189, 0.7278, 0.0488], ["H", "2i", 0.2926, 0.7893, 0.3517], ["H", "2i", 0.2953, 0.9092, 0.184], ["H", "2i", 0.2778, 0.4767, 0.3661], ["H", "2i", 0.3495, 0.3864, 0.9378], ["H", "2i", 0.3689, 0.1077, 0.0224], ["H", "2i", 0.3256, 0.3087, 0.5534], ["H", "2i", 0.3181, 0.1629, 0.4579], ["H", "2i", 0.4356, 0.8536, 0.5056], ["H", "2i", 0.4817, 0.5326, 0.5934], ["O", "2i", 0.0556, 0.0457, 0.3739], ["O", "2i", 0.4499, 0.7162, 0.7062], ["O", "2i", 0.4792, 0.4433, 0.8025], ["N", "2i", 0.1756, 0.0769, 0.8599], ["N", "2i", 0.2602, 0.4601, 0.0023], ["F", "2i", 0.0837, 0.5915, 0.6303]], "relaxed_in": "r²SCAN+rVV10", "starting_structure": "a measured one from the Crystallography Open Database"}, "ground_state": {"method": "r²SCAN+rVV10", "program": "dft", "energy_above_hull_meV_per_atom": 275, "magnetic_order": "none"}, "notes_on_the_results": {"notes": ["Every transition is moved up by 0.72 eV, which makes the least direct gap 3.34 eV, as in HSE06. The band gap in HSE06 is 3.28 eV, and without phonons nothing is absorbed between the two.", "The transition across r²SCAN+rVV10's least direct gap, at a point near k = (0.52, 0.33, 0.33), is allowed: its Kane energy 2|p|²/m is 1.27 eV, as a mean over polarisations.", "Some polarisation reaches 1 per μm at 3.34 eV, but from 4.05 to 4.34 eV none does, and only at 4.54 eV do they all. The first polarisation lies at 46° from c and the last at 30° from a, 87° apart. In between, the strongest absorption falls back to 0.00 per μm, at 4.15 eV.", "Up to 10 eV, the mean ε₂, smoothed by 0.1 eV, has 7 peaks, of which the lowest in energy and the most prominent are 4.9 at 3.4 eV, 2.0 at 5.4 eV, 2.7 at 6.1 eV and 1.8 at 7.3 eV.", "The mean indices, the absorption, its onsets and the efficiency are from n and k averaged over the three principal polarisations, whose permittivities are the eigenvalues of the complex tensor. The electronic permittivity is the mean of those eigenvalues in the static limit, and so needn't be the mean index squared.", "At photon energies where a polarisation has a negative ε₁ and an ε₂ under 0.05, it reflects light and hardly absorbs it, so its k counts as zero in the absorption, the onsets and the efficiency.", "The remaining notes are on the crystal's structure and ground state.", "Its volume ends 10% smaller and its cell's c ends 7% shorter than in the measured structure from which it began. The calculation leaves out thermal and zero-point expansion."]}, "run_times": {"this_property": ["HSE06 single point with band energies (64 atoms, 18 k-points, bands at 7 k-points): 29 s on 32 vCPUs (AMD EPYC).", "r²SCAN+rVV10 single point with independent-particle optics (64 atoms, 32 k-points, 16-point k-mesh for the optics, 250 bands, k·p interpolation between the k-points): 83 s on 16 vCPUs (Intel Xeon).", "r²SCAN+rVV10 single point with independent-particle optics (64 atoms, 32 k-points, 1 k-point for the optics, 89 empty bands): 42 s on 16 vCPUs (AMD EPYC).", "Together these used 49 vCPU-minutes."]}}